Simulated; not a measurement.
{"formula": "Li2Y2PaS6", "space_group": "C2/m", "property": "refractive index and optical absorption", "method": {"name": "r²SCAN by independent particles, moved to HSE06's gap, without excitons, local fields, phonons or spin–orbit coupling", "program": "dft", "known_error": "We have no test on magnets, and in our tests on 54 other crystals with direct gaps over 1.2 eV, it missed the refractive index measured below the gap by 3% on average."}, "notes": ["Spin–orbit coupling, which is left out, splits a partly filled f shell, and may change the gap and this spectrum markedly.", "The onsets share the error of HSE06's gap. We have no test on such magnets, and in our tests on four magnetic dioxides of actinides HSE06 missed the measured gap by 0.3 eV on average.", "Coordinates of k are in the reciprocal axes of the conventional cell.", "The remaining notes are on the crystal's structure and ground state.", "Few compounds of Pa have been made, so a missing competing phase is likelier than usual.", "A partly filled 5f shell has several states in r²SCAN, and a calculation can end in one that is up to 0.1 eV per atom above the lowest, with another gap and another ranking of the magnetic orders.", "r²SCAN puts the filled 5f levels of protactinium too high and the empty ones too low, so the real gap may be much wider than r²SCAN's.", "With spin–orbit coupling a gap in r²SCAN is usually too narrow, so it needn't be nearer the real one than the gap without.", "r²SCAN can choose the wrong magnetic order, or give one to a crystal that really has none."], "caution": "Some of these results are doubtful; see the notes after them.", "values": {"refractive_index_at_long_wavelengths": 2.29, "electronic_permittivity": 5.25, "refractive_index_at_589_nm": 2.46, "refractive_index_at_589_nm_by_polarisation": {"nearly perpendicular to the ab plane": 2.2, "at 4° from a": 2.59, "along b": 2.59}, "birefringence_at_long_wavelengths": 0.179, "birefringence_at_589_nm": 0.389, "abbe_number": null, "onset_of_direct_absorption_at_1_per_μm_eV": 1.81, "onset_above_band_gap_eV": 0.07, "onset_of_direct_absorption_at_10_per_μm_eV": 4.49, "direct_absorption_at_589_nm_per_μm": 8.3, "efficiency_of_an_ideal_solar_cell_0.5_μm_thick_by_direct_absorption_percent": 23.6}, "structure": {"cell": {"a": 6.891, "b": 11.912, "c": 6.556, "beta": 110.35}, "sites": [["Li", "4g", 0, 0.1719, 0], ["Y", "4h", 0, 0.3354, 0.5], ["Pa", "2c", 0, 0, 0.5], ["S", "4i", 0.2453, 0, 0.2558], ["S", "8j", 0.2425, 0.1696, 0.7437]], "relaxed_in": "r²SCAN", "starting_structure": "a calculated one from the Alexandria database"}, "ground_state": {"method": "r²SCAN", "program": "dft", "energy_above_hull_meV_per_atom": 33, "magnetic_order": "ferromagnetic", "kind_of_order_is_decided_in_this_method": false}, "notes_on_the_results": {"notes": ["Every transition is moved up by 1.23 eV, which makes the least direct gap 1.75 eV, as in HSE06. That is also its band gap, to within 0.02 eV.", "The transition across r²SCAN's least direct gap, at the zone-boundary point k = (0, 1, 0), is weak: its Kane energy 2|p|²/m is 0.04 eV, as a mean over polarisations. The first transition at that point whose mean Kane energy is 1 eV or more lies 2.85 eV higher.", "Some polarisation reaches 1 per μm at 1.77 eV, and at 1.93 eV all of them do, a spread of 0.16 eV. The first polarisation lies at 14° from a and the last nearly perpendicular to the ab plane, 70° apart.", "Up to 9 eV, the mean ε₂, smoothed by 0.1 eV, has peaks of 1.4 at 2.1 eV, 7.4 at 5.5 eV and 9.6 at 7.9 eV.", "Light of 589 nm lies above the direct gap, so the index there is the real part of a complex one, which we haven't tested and which can change fast with the wavelength. The mean index doesn't rise from 656 nm to 486, where it is 2.52 and 2.31, so it has no Abbe number.", "Sunlight (AM1.5G) offers 21.4 mA/cm² above the band gap of 1.74 eV, of which a film 500 nm thick on a mirror, with no reflection at its front, absorbs 17.8. With only the radiative loss of a perfect absorber with that gap, a film's efficiency would be 23.6%. That is as uncertain as the absorption near the edge.", "The shift exceeds the gap that it corrects, so the strength of the absorption near the edge is uncertain. Where that absorption is strong, the index is uncertain too, even at long wavelengths. In a magnet one shift for all transitions is crude, and those within an ion's own shell, which colour many such crystals, are missing. With Pa, spin–orbit coupling could lower the edge by anything from almost nothing to about 1.2 eV, and no value from this spectrum is corrected for that. If p, d or f levels of Pa form a band edge, spin–orbit coupling mixes them, which can brighten a weak or forbidden transition, though not one that parity forbids, and can shrink the spread between polarisations. r²SCAN misplaces the f levels of Pa, so the transitions from or to them are unreliable.", "The remaining notes are on the crystal's structure and ground state.", "The ground state's moments on protactinium are the spins alone, without the orbital moments that spin–orbit coupling brings. The real moments on protactinium, and their order, may be quite different, or they may vanish.", "The magnetic order is undecided, since the lowest states are too close to rank with confidence.", "The gap depends on the order: in r²SCAN and on the same k-points, another state, with opposed spins and no net moment, has a gap that is 0.06 eV wider."]}, "run_times": {"this_property": ["HSE06 single point with band energies, 2 runs (11 atoms, 30 k-points, bands at 4 k-points, spin-polarised): 2.7 to 4.1 min each on 16 vCPUs (Intel Xeon).", "PBEsol+U single point, 2 runs (11 atoms, 12 k-points, spin-polarised): 6 to 83 s each on 4 vCPUs (Intel Xeon).", "PBEsol+U search for the lowest filling of the orbitals (11 atoms, 12 k-points, spin-polarised, light settings): 13 s on 4 vCPUs (Intel Xeon).", "r²SCAN single point with independent-particle optics, 2 runs (11 atoms, 192 k-points, spin-polarised): 31 s (1 k-point for the optics, 39 empty bands) and 5.8 min (70 empty bands, k·p interpolation between the k-points) on 16 vCPUs (Intel Xeon).", "Together these used 3.6 vCPU-hours."]}}